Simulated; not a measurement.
{"formula": "LuCrO4", "space_group": "I4_122", "property": "band gap and magnetic moments under pressure", "method": {"name": "r²SCAN+U (U = 1 eV on Cr), from cells of slightly less and more volume with the shape and atoms relaxed, at 0 K", "program": "dft", "known_error": "In our tests of r²SCAN on nine mostly stiff crystals without moments, the gap's dE/d ln V was on average 1.0 eV from the measured one and its dE/dP 7 meV per GPa, though a soft crystal's error per GPa can be many times that, and those tests say nothing of a magnet's slopes."}, "notes": ["The remaining notes are on the crystal's structure and ground state.", "r²SCAN+U can choose the wrong magnetic order, or give one to a crystal that really has none.", "With a U, an order of the d orbitals can distort a crystal far more than it really does."], "caution": "Some of these results are doubtful; see the notes after them.", "values": {"gap_slope_with_pressure_meV_per_GPa": 1.0, "gap_slope_with_log_volume_eV": -0.14, "least_direct_gap_slope_with_log_volume_eV": -0.12, "log_moment_slope_with_log_volume": 0.38, "hydrostatic_bulk_modulus_GPa": 147}, "structure": {"cell": {"a": 7.002, "c": 6.172}, "sites": [["Lu", "4a", 0, 0, 0], ["Cr", "4b", 0, 0, 0.5], ["O", "16g", 0.0044, 0.6856, 0.9259]], "relaxed_in": "r²SCAN+U (U = 1 eV on Cr)", "starting_structure": "a measured one from the Crystallography Open Database"}, "ground_state": {"method": "r²SCAN+U", "program": "dft", "energy_above_hull_meV_per_atom": 0, "band_gap_eV": 0.38, "magnetic_order": "ferromagnetic"}, "notes_on_the_results": {"notes": ["With 1% less and more volume (steps of 0.01 in ln V), and the shape and atoms relaxed, in the same magnetic order, the pressure changes by +1.50 and −1.43 GPa, which is a bulk modulus of 147 GPa. Each 1% of volume changes a by 0.40% and c by 0.21%.", "The r²SCAN+U gap changes by +1 meV when squeezed and by −1 meV when stretched, so dE/d ln V is −0.14 eV and dE/dP is 1.0 meV per GPa.", "The least direct gap changes by +1 meV when squeezed and by −1 meV when stretched, so its dE/d ln V is −0.12 eV and its dE/dP is 0.8 meV per GPa.", "The integral of the spin density's size, which is 0.22 μB per atom, changes by −0.38% when squeezed and by +0.38% when stretched, so d ln m/d ln V is 0.38. The net moment doesn't change.", "A slope of under 1 eV in the volume is within the method's error, so even its sign is unsure.", "The remaining notes are on the crystal's structure and ground state.", "The crystal's structure is within 0.1 Å of space group I4_1/amd.", "The crystal's relaxation began in space group I4_1/amd with 12 atoms in the primitive cell, and didn't keep that symmetry.", "Learned potentials relaxed some other structures of this formula and put them higher, and DFT didn't calculate them, so one may still be lower.", "In our tests on oxides of tetravalent or pentavalent Cr, so narrow a gap in r²SCAN with a U was typically a quarter of HSE06's. So it may be several times too narrow, though the only one that we could set against measurement was too wide."]}, "run_times": {"this_property": ["r²SCAN+U relaxation in a fixed cell, 5 runs (12 atoms, 256 k-points, spin-polarised): from 15 s (1 step) to 34 s (4 steps) on 16 vCPUs (AMD EPYC), summing to 1.9 min.", "r²SCAN+U single point with band energies, 3 runs (12 atoms, 256 k-points, bands at 41 k-points, spin-polarised): 15 to 20 s each on 16 vCPUs (AMD EPYC), summing to 55 s.", "Together these used 45 vCPU-minutes."]}}